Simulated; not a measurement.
{"formula": "Ni2InSn", "space_group": "Pmmn", "property": "plasma frequency and Fermi velocity", "method": {"name": "r²SCAN", "program": "The DFT code and BoltzTraP2 26.3.1", "known_error": "In our tests on 28 metals, its plasma frequencies missed the measured ones by 13% in the median and were mostly too high, most of all in the magnets Fe and FeSn, at 1.7 and 2.6 times the measured."}, "notes": ["BoltzTraP2 interpolated the bands from 8164 irreducible k-points. The sums over the Fermi surface are at 300 K, without spin–orbit coupling. The plasma frequency is Drude's, unscreened. All electrons are taken to have one mean free path λ, which isn't calculated. Correlations that make electrons heavier are left out."], "values": {"plasma_frequency_eV": 6.69, "rms_fermi_velocity_1e5_m_per_s": 8.04, "resistivity_times_mean_free_path_1e-16_ohm_m2": 9.14, "lowest_plasma_frequency_eV": 5.2, "highest_plasma_frequency_eV": 7.64, "resistivity_times_mean_free_path_along_best_axis_1e-16_ohm_m2": 7.01, "resistivity_times_mean_free_path_along_worst_axis_1e-16_ohm_m2": 14.4}, "structure": {"origin_choice": 2, "cell": {"a": 3.985, "b": 5.045, "c": 6.825}, "sites": [["Ni", "4e", 0.25, 0.5015, 0.2412], ["In", "2a", 0.25, 0.25, 0.5813], ["Sn", "2b", 0.25, 0.75, 0.91]], "relaxed_in": "r²SCAN", "starting_structure": "a calculated one from the Alexandria database"}, "ground_state": {"method": "r²SCAN", "program": "dft", "energy_above_hull_meV_per_atom": 107, "magnetic_order": "none"}, "notes_on_the_results": {"notes": ["The plasma frequency is 7.64 eV along a, 6.99 along c and 5.20 along b, with a root mean square of 6.69. On their own k-mesh, these sums have 0.45 states per eV and atom at the Fermi level.", "The resistivity times λ is 7.01 × 10⁻¹⁶ Ω m² along a, 8.60 along c and 14.4 along b, with a harmonic mean of 9.14.", "The remaining notes are on the crystal's structure and ground state.", "The crystal's relaxation began in space group P2_1/m with 8 atoms in the primitive cell, and ended within 0.03 Å of the higher symmetry of space group Pmmn.", "The crystal lies 107 meV per atom above another structure of this formula, one from our own calculations in space group Pmm2."]}, "run_times": {"this_property": ["r²SCAN single point with band energies, 16 runs (8 atoms, 300 k-points): from 14 s (bands at 320 k-points) to 55 s (bands at 1,361 k-points) on 16 vCPUs (Intel Xeon), summing to 8.1 min.", "BoltzTraP2, band interpolation and Boltzmann transport, 4 runs (8 atoms): from 9 s (8 bands, 425 irreducible k-points) to 55 s (8 bands, 2,926 irreducible k-points) on 4 vCPUs (AMD EPYC), summing to 86 s.", "BoltzTraP2, band interpolation and Boltzmann transport (8 atoms, 8 bands, 8,164 irreducible k-points): 2.9 min on 32 vCPUs (AMD EPYC).", "Together these used 3.8 vCPU-hours."]}}